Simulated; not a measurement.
{"formula": "Sr2Rh4Sn3Sb", "space_group": "P-4m2", "property": "electric field gradients and quadrupole couplings", "method": {"name": "r²SCAN", "program": "dft", "known_error": "In our tests on 74 crystals, 83 quadrupole couplings of various elements lay typically 10% from the measured ones, and within 25% four times in five, though small ones can be far off."}, "notes": ["The gradients are for atoms at rest. Vzz is the tensor's principal value of largest size. A coupling is the size of eQVzz/h, for the isotope's tabulated quadrupole moment Q (Stone, IAEA, INDC(NDS)-0833, 2021). A site's number counts its element's sites in the structure's order.", "Spin–orbit coupling is left out, which can move the gradients at and beside Sn and Sb. In our tests it moved some heavy elements' by next to nothing, and Bi's in Bi₂Se₃ by over half."], "caution": "Some of these results are doubtful; see the notes after them.", "values": {"sites": {"Sr": {"Vzz_1e21_V_per_m2": 1.17, "asymmetry": 0.74, "isotope": "87Sr", "quadrupole_coupling_size_MHz": 8.61, "highest_NQR_line_MHz": 1.37}, "Rh1": {"Vzz_1e21_V_per_m2": 0.33, "asymmetry": 0.0}, "Rh2": {"Vzz_1e21_V_per_m2": 0.74, "asymmetry": 0.0}, "Rh3": {"Vzz_1e21_V_per_m2": 4.17, "asymmetry": 0.58}, "Sn1": {"Vzz_1e21_V_per_m2": -11.6, "asymmetry": 0.0}, "Sn2": {"Vzz_1e21_V_per_m2": -7.07, "asymmetry": 0.1}, "Sb": {"Vzz_1e21_V_per_m2": -14.7, "asymmetry": 0.0, "Vzz_axis": "along c", "isotope": "121Sb", "quadrupole_coupling_size_MHz": 193, "highest_NQR_line_MHz": 57.9}}}, "structure": {"cell": {"a": 4.571, "c": 10.619}, "sites": [["Sr", "2g", 0, 0.5, 0.2461], ["Rh", "1a", 0, 0, 0], ["Rh", "1b", 0.5, 0.5, 0], ["Rh", "2g", 0, 0.5, 0.6256], ["Sn", "1c", 0.5, 0.5, 0.5], ["Sn", "2g", 0, 0.5, 0.8747], ["Sb", "1d", 0, 0, 0.5]], "relaxed_in": "r²SCAN", "starting_structure": "a calculated one from the Alexandria database"}, "ground_state": {"method": "r²SCAN", "program": "dft", "energy_above_hull_meV_per_atom": 17, "magnetic_order": "none"}, "notes_on_the_results": {"notes": ["By Löwdin's projections, Sb's p orbital along the axis of Vzz holds 1.23 electrons, and the two across it 1.04 each on average. These counts move charge from anions to cations, so they compare only between sites with like neighbours, and to about 0.03 electron. In our tests an imbalance of under 0.2 electron followed the gradient poorly.", "At Sr, Rh1, Rh2, Rh3, Sn1 and Sn2, a coarser mesh of k-points may change the gradient by up to a quarter, or by 0.04 × 10²¹ V/m² where it is small."]}, "run_times": {"this_property": ["r²SCAN single point with electric field gradients (10 atoms, 1,800 k-points): 31 s on 16 vCPUs (AMD EPYC).", "r²SCAN single point with electric field gradients (10 atoms, 784 k-points): 53 s on 4 vCPUs (AMD EPYC).", "r²SCAN single point (10 atoms, 384 k-points): 39 s on 4 vCPUs (AMD EPYC).", "Together these used 14 vCPU-minutes."]}}